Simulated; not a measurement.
{"formula": "C8H8Cl2N4Zn", "space_group": "Ccce", "property": "refractive index and optical absorption", "method": {"name": "r²SCAN+rVV10 by independent particles, moved to HSE06's gap, without excitons, local fields, phonons or spin–orbit coupling", "program": "dft", "known_error": "In our tests on 54 crystals with direct gaps over 1.2 eV, it missed the refractive index measured below the gap by 3% on average, while Abbe numbers were about a quarter too high, and absorption near the edge was often only half the measured."}, "notes": ["Local fields would lower the index and the absorption most for light polarised perpendicular to its layers. In our tests on four layered semiconductors, that index less the one within the layers was 0.2 to 0.6 too high, so a large birefringence may be half the real one, and a small one many times too small or of the wrong sign.", "The onsets share the error of HSE06's gap. In our tests on 150 semiconductors to which it gave 1 to 4 eV, HSE06 missed the measured gap by 0.3 eV on average, and was up to about 1 eV too narrow in ionic ones.", "The remaining notes are on the crystal's structure and ground state.", "The gap in r²SCAN+rVV10 is typically 20 to 30% too narrow, by our tests."], "structure": {"origin_choice": 2, "cell": {"a": 10.051, "b": 10.456, "c": 10.112}, "sites": [["Zn", "4a", 0, 0.25, 0.25], ["C", "16i", 0.1456, 0.171, 0.5069], ["C", "16i", 0.2423, 0.1724, 0.6047], ["N", "16i", 0.1536, 0.2487, 0.4026], ["H", "16i", 0.0616, 0.1065, 0.5127], ["H", "16i", 0.2354, 0.1096, 0.6895], ["Cl", "8f", 0, 0.0182, 0.25]], "relaxed_in": "r²SCAN+rVV10", "starting_structure": "a measured one from the Crystallography Open Database"}, "values": {"refractive_index_at_long_wavelengths": 1.75, "electronic_permittivity": 3.07, "refractive_index_at_589_nm": 1.79, "refractive_index_at_589_nm_by_polarisation": {"along a": 1.8, "along b": 1.79, "along c": 1.8}, "birefringence_at_long_wavelengths": 0.018, "birefringence_at_589_nm": 0.014, "abbe_number": 24, "onset_of_direct_absorption_at_1_per_μm_eV": 3.78, "onset_above_band_gap_eV": 0.19, "onset_of_direct_absorption_at_10_per_μm_eV": 5.12, "direct_absorption_at_589_nm_per_μm": 0, "efficiency_of_an_ideal_solar_cell_0.5_μm_thick_by_direct_absorption_percent": 0.3}, "ground_state": {"method": "r²SCAN+rVV10", "program": "dft", "energy_above_hull_meV_per_atom": 248, "magnetic_order": "none"}, "notes_on_the_results": {"notes": ["Every transition is moved up by 1.11 eV, which makes the least direct gap 3.60 eV, as in HSE06. That is also its band gap.", "The transition across r²SCAN+rVV10's least direct gap, at Γ, is forbidden or nearly so: its Kane energy 2|p|²/m is under 0.01 eV. The first transition at that point whose mean Kane energy is 1 eV or more lies 1.60 eV higher.", "Some polarisation reaches 1 per μm at 3.75 eV, and at 3.92 eV all of them do, a spread of 0.16 eV. By axis, it is first reached at 3.92 eV along a, 3.80 eV along b and 3.75 eV along c.", "Up to 11 eV, the mean ε₂, smoothed, has 5 peaks, of which the lowest in energy and the most prominent are 0.52 at 4.1 eV, 3.9 at 5.4 eV, 3.0 at 7.2 eV and 2.3 at 10.1 eV."]}, "run_times": {"this_property": ["HSE06 single point (46 atoms, 32 k-points): 24 s on 32 vCPUs (AMD EPYC).", "r²SCAN+rVV10 single point with independent-particle optics, 2 runs (46 atoms, 32 k-points): 35 s (1 k-point for the optics, 62 empty bands) and 3.9 min (122 empty bands) on 16 vCPUs.", "Together these used 85 vCPU-minutes."]}}